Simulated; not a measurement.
{"formula": "CuFe2S3", "space_group": "Pnma", "property": "the elastic constants, and the bulk, shear and Young's moduli", "method": {"name": "small strains, starting from the crystal as relaxed in LDA", "program": "our DFT code", "run_in": "LDA", "as_run": ["Our DFT code strained the relaxed crystal, in LDA."], "by_quantity": ["bulk modulus: LDA, Hill's mean"], "in_general": "The cell is strained slightly along each independent direction, its atoms are relaxed, and the elastic constants are read from the stresses, in the ground state's own method and magnetic order. The moduli are Hill's means for a dense polycrystal at 0 K. They say how a perfect crystal gives at first, and nothing of when it yields or breaks. Our DFT code, VASP or ABINIT gives the forces and stresses, and our own scripts fit the constants to them. Outside our DFT code they also relax the atoms, and they correct VASP's stress for its cutoff."}, "notes": ["Our DFT code strained the relaxed crystal, in LDA."], "caution": "Some of these results are doubtful; see the notes after them.", "structure": {"cell": {"a": 5.786, "b": 9.476, "c": 6.209}, "sites": [["Cu", "4c", 0.2581, 0.25, 0.0588], ["Fe", "8d", 0.14, 0.0988, 0.5449], ["S", "4c", 0.3681, 0.25, 0.4017], ["S", "8d", 0.1969, 0.5693, 0.3355]], "relaxed_in": "LDA", "starting_structure": "a measured one from the Crystallography Open Database"}, "values": {"bulk_modulus_in_GPa": 113, "shear_modulus_in_GPa": 35, "Young's_modulus_in_GPa": 95}, "notes_on_the_results": {"notes": ["Elastic constants in GPa (atoms relaxed under strains of about 2%, x along a and y in the plane of a and b): C₁₁ = 188, C₁₂ = 64.5, C₁₃ = 84.9, C₂₂ = 133, C₂₃ = 129, C₃₃ = 179, C₄₄ = 39.6, C₅₅ = 46.1, C₆₆ = 40.6.", "A polycrystal, by Hill's mean: bulk modulus 113 GPa, shear modulus 35.1 GPa, Young's modulus 95.4 GPa, Poisson's ratio 0.36.", "A strain moves atoms by up to 0.07 Å, so a constant may depend on the strain's size."]}, "run_times": {"this_calculation": ["Our DFT code, LDA relaxation in a fixed cell for the elastic constants, 7 runs (24 atoms, 924 k-points): from 80 s (3 steps) to 7.9 min (7 steps) on 16 vCPUs (AMD EPYC), summing to 39 min.", "Our DFT code, LDA single point for the elastic constants (24 atoms, 924 k-points): 37 s on 16 vCPUs (AMD EPYC).", "Together these used 10 vCPU-hours."]}}